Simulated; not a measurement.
{"formula": "PrInO3", "space_group": "Pnma", "property": "band gap", "method": {"name": "HSE06, without phonons or spin–orbit coupling", "program": "our DFT code"}, "notes": ["Real 4f levels can lie within the gap, and absorb light below it.", "The gap with spin–orbit coupling isn't calculated, since our PAW files with 4f electrons in the core are only scalar-relativistic.", "Spin–orbit coupling, which is left out, may narrow this gap.", "The remaining notes are on the crystal's structure and ground state.", "Pr is calculated as trivalent, with its 4f electrons held in the core, so their moment and levels are left out. Its PAW file is pslibrary's, regenerated with an added f projector that was set by agreement with VASP.", "Pr's filled 4f level can really lie above the anions' bands, and narrow the gap greatly. Pr₂O₃'s measured optical gap is 3.9 eV (quoted by Boust et al., arXiv:2110.00400), while in our test HSE06 gave 5.3 with Pr's 4f shell frozen."], "caution": "The crystal's structure or ground state is in some doubt; see the notes after the results.", "structure": {"cell": {"a": 5.958, "b": 8.205, "c": 5.676}, "sites": [["Pr", "4c", 0.0606, 0.25, 0.4812], ["In", "4a", 0, 0, 0], ["O", "4c", 0.4526, 0.25, 0.6182], ["O", "8d", 0.1971, 0.5618, 0.6945]], "relaxed_in": "r²SCAN", "starting_structure": "a calculated one from the Materials Project"}, "values": {"band_gap_eV": 4.21, "gap_type": "direct", "valence_top_at": "Γ", "conduction_bottom_at": "Γ", "least_direct_gap_eV": 4.21, "band_gap_with_spin_orbit_eV": null}, "ground_state": {"method": "r²SCAN", "program": "our DFT code", "energy_above_hull_meV_per_atom": 0, "band_gap_eV": 3.39, "magnetic_order_without_4f_moments": "none"}, "notes_on_the_results": {"notes": ["The remaining notes are on the crystal's structure and ground state.", "Learned potentials relaxed some other structures of this formula and put them higher, and DFT didn't calculate them, so one may still be lower."], "on_the_method": {"known_error": "In our tests on crystals other than halides to which it gave 4 to 6 eV, HSE06 missed 14 measured band gaps by 0.4 eV on average, nearly always too narrow, and 28 edges of absorption by as much, either way."}}, "run_times": {"this_property": ["Our DFT code, HSE06 single point with band energies (20 atoms, 24 k-points, bands at 5 k-points): 68 s on 16 vCPUs (AMD EPYC)."]}}